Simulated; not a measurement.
{"formula": "SrAuAs", "space_group": "P6_3/mmc", "property": "electric field gradients and quadrupole couplings", "method": {"name": "r²SCAN", "program": "dft", "known_error": "These runs use's own PAW data, which differ from the ground state's."}, "notes": ["The gradients are for atoms at rest. Vzz is the tensor's principal value of largest size. A coupling is the size of eQVzz/h, for the isotope's tabulated quadrupole moment Q (Stone, IAEA, INDC(NDS)-0833, 2021).", "Spin–orbit coupling is left out, which can move the gradients at and beside Au. In our tests it moved some heavy elements' by next to nothing, and Bi's in Bi₂Se₃ by over half."], "caution": "Some of these results are doubtful; see the notes after them.", "values": {"sites": {"Sr": {"Vzz_1e21_V_per_m2": -0.49, "asymmetry": 0.0, "isotope": "87Sr", "quadrupole_coupling_size_MHz": 3.59, "highest_NQR_line_MHz": 0.598}, "Au": {"Vzz_1e21_V_per_m2": 45.4, "asymmetry": 0.0, "Vzz_axis": "along c", "isotope": "197Au", "quadrupole_coupling_size_MHz": 601, "highest_NQR_line_MHz": 300}, "As": {"Vzz_1e21_V_per_m2": -16.4, "asymmetry": 0.0, "isotope": "75As", "quadrupole_coupling_size_MHz": 123, "highest_NQR_line_MHz": 61.6}}}, "structure": {"cell": {"a": 4.487, "c": 8.526}, "sites": [["Sr", "2a", 0, 0, 0], ["Au", "2c", "1/3", "2/3", 0.25], ["As", "2d", "1/3", "2/3", 0.75]], "relaxed_in": "r²SCAN", "starting_structure": "a calculated one from the Materials Project"}, "ground_state": {"method": "r²SCAN", "program": "dft", "energy_above_hull_meV_per_atom": 0, "magnetic_order": "none"}, "notes_on_the_results": {"notes": ["By Löwdin's projections in the DFT code, Au's d orbitals hold 9.65 electrons, and dxy + dx²−y² − (dxz + dyz)/2 − dz² is −0.05, with z along the axis of Vzz. These counts move charge from anions to cations, so they compare only between sites with like neighbours, and to about 0.03 electron. A positive imbalance makes Vzz more positive, but uneven p orbitals, which aren't counted, often outweigh it.", "The gradient at Au is less sure than the known error says. Those of linear gold(I) were 11 to 38% too small, and those of square-planar gold(III) up to 1.9 mm/s off, most of all where the measured one is near zero.", "At Sr and As, a coarser mesh of k-points may change the gradient by up to a quarter, or by 0.04 × 10²¹ V/m² where it is small."]}, "run_times": {"this_property": ["r²SCAN single point with electric field gradients (6 atoms, 3,240 k-points): 74 s on 4 vCPUs (Intel Xeon).", "r²SCAN single point with electric field gradients on a coarser k-mesh as a check (6 atoms, 1,568 k-points): 23 s on 4 vCPUs (Intel Xeon).", "r²SCAN single point (6 atoms, 726 k-points): 14 s on 4 vCPUs (AMD EPYC).", "Together these used 7.4 vCPU-minutes."]}}